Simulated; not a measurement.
{"formula": "VCo5Ir6", "space_group": "Immm", "property": "relaxed structure and formation energy", "method": {"name": "r²SCAN", "program": "dft", "known_error": "On magnetic metals in our tests, it missed measured formation enthalpies by 0.08 eV per atom and volumes by 2% on average. Its competing phases and elements may have used any of our builds. Put on one zero, their energies agreed within 0.13 meV per atom in nine of ten, but about one magnetic run in fifty ended in another state."}, "notes": ["A learned potential took the relaxation's first steps, and DFT finished it. No distortion of lower symmetry was looked for, except any that an order of spins or orbitals brings, so the crystal may be unstable against one.", "The values with spin–orbit coupling rest on a further run, with no atom moved and the spins started along c. All the others leave it out.", "The hull is built from a list of measured and predicted phases of these elements, in the same method. Most of those were relaxed by a learned potential and then loosely by DFT, which in a few left the potential's cell as it was.", "In our tests the cohesive energies of 22 transition metals missed by 0.4 eV per atom on average, and a compound carries its elements' errors in proportion.", "The states at the Fermi level are averaged over about 0.1 eV.", "A label such as Co1 counts that element's sites, in the structure's order.", "The formation energy is relative to bcc V, ferromagnetic fcc Co (lower in r²SCAN than its usual form) and fcc Ir.", "Our list of phases has no other structure of this formula, so none was compared.", "r²SCAN puts the magnetic metals Cr, Fe and Co too low in energy beside many of their compounds, so one that has been made can seem unstable, most of all where that element is among its competing phases. In our tests, the formation energies of CoSb, Co₂P, Zr₂Co, HfCo₂, FeGe, FeSi and Cr₃Si lay about 0.1 to 0.2 eV per atom above measured ones, but those of Pt's alloys with Cr or Fe (CrPt₃, FePt, FePt₃ and Fe₃Pt) lay about as far below.", "r²SCAN can give a metal moments that are too large, or that the real one lacks, and can choose the wrong order."], "structure": {"cell": {"a": 3.796, "b": 7.117, "c": 11.377}, "sites": [["V", "2a", 0, 0, 0], ["Co", "2d", 0.5, 0, 0.5], ["Co", "4i", 0, 0, 0.3339], ["Co", "4j", 0.5, 0, 0.1631], ["Ir", "4h", 0, 0.2509, 0.5], ["Ir", "8l", 0, 0.2495, 0.1668]], "relaxed_in": "r²SCAN", "before_relaxation": {"source": "a calculated one from the Alexandria database", "space_group": "Immm", "cell": {"a": 3.781, "b": 7.226, "c": 11.305}, "sites": [["V", "2a", 0, 0, 0], ["Co", "2d", 0.5, 0, 0.5], ["Co", "4i", 0, 0, 0.3335], ["Co", "4j", 0.5, 0, 0.1633], ["Ir", "4h", 0, 0.2494, 0.5], ["Ir", "8l", 0, 0.2498, 0.1674]]}}, "values": {"formation_energy_eV_per_atom": -0.085, "energy_above_hull_meV_per_atom": 99, "cohesive_energy_eV_per_atom": 6.01, "band_gap_eV": 0.0, "states_at_fermi_level_per_eV_per_atom": 0.76, "unenhanced_sommerfeld_coefficient_mJ_per_K2_per_mol_of_atoms": 1.79, "density_g_per_cm3": 16.2, "volume_Å3_per_atom": 12.81, "magnetic_order": "antiferromagnetic", "kind_of_order_is_decided_in_this_method": true, "net_moment_μB_per_formula_unit": 0.0, "formation_energy_with_spin_orbit_eV_per_atom": -0.092, "band_gap_with_spin_orbit_eV": 0.0, "states_at_fermi_level_with_spin_orbit_per_eV_per_atom": 0.78, "dimensions_of_bonding": 3, "is_polar": false, "nearest_neighbours_Å": {"Co–Ir": 2.57, "V–Ir": 2.6}, "neighbours": {"V": "8 Ir at 2.60 Å and 4 Co at 2.65 Å [cuboctahedron]", "Co1": "8 Ir (4 at 2.60 and 4 at 2.61 Å) and 4 Co at 2.68 Å [cuboctahedron]", "Co2": "8 Ir at 2.60 Å and 4 Co (2 at 2.68 and 2 at 2.72 Å) [cuboctahedron]", "Co3": "8 Ir (2 at 2.57, 4 at 2.60 and 2 at 2.63 Å), 2 V at 2.65 Å and 2 Co at 2.72 Å [cuboctahedron]", "Ir1": "6 Co (2 at 2.57, 2 at 2.60 and 2 at 2.61 Å), 2 V at 2.60 Å and 4 Ir at 2.68 Å [cuboctahedron]", "Ir2": "1 V at 2.60 Å, 7 Co (6 at 2.60 and 1 at 2.63 Å) and 4 Ir at 2.68 Å [cuboctahedron]"}, "shortest_distances_of_other_pairs_Å": {"V–V": 3.8}, "lowest_mixture_of_other_formulas": [{"formula": "Co", "share_of_atoms": 0.417}, {"formula": "VIr3", "space_group": "P6_3/mmc", "share_of_atoms": 0.333, "formation_energy_eV_per_atom": -0.554, "structure_is_from": "the Materials Project"}, {"formula": "Ir", "share_of_atoms": 0.25}], "energy_above_that_mixture_meV_per_atom": 99}, "notes_on_the_results": {"notes": ["The VIr₃ in the mixture lies 19 meV per atom below a measured form, which is in space group Pm-3m (COD 1538096)."]}, "run_times": {"relaxation_and_ground_state": ["The learned potential PET-OMat, first guess at the structure, which DFT may not use (12 atoms): 11 s on 4 vCPUs (AMD EPYC).", "r²SCAN single point, 2 runs (12 atoms): 21 s (288 k-points, light settings) and 33 s (72 k-points, spin-polarised) on 4 vCPUs (Intel Xeon).", "r²SCAN single point, 31 runs (spin-polarised): from 9 s (12 atoms, 288 k-points, light settings) to 2.8 min (24 atoms, 216 k-points, light settings) on 16 vCPUs, summing to 24 min.", "r²SCAN relaxation, 5 runs (spin-polarised): from 22 s (12 atoms, 540 k-points, 4 steps) to 58 s (24 atoms, 270 k-points, 4 steps) on 16 vCPUs, summing to 3.2 min.", "r²SCAN single point with band energies (24 atoms, 270 k-points, bands at 150 k-points, spin-polarised): 2.3 min on 16 vCPUs (Intel Xeon).", "r²SCAN single point with density of states (24 atoms, 72 k-points, 576-point k-mesh for the density of states, spin-polarised): 53 s on 16 vCPUs (Intel Xeon).", "r²SCAN+SOC single point with density of states (24 atoms, 72 k-points, 576-point k-mesh for the density of states): 6.1 min on 16 vCPUs (Intel Xeon).", "Together these used 9.9 vCPU-hours."]}}